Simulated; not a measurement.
{"formula": "K3NpO4", "space_group": "P2/c", "property": "magnetic ground state among collinear orders", "method": {"name": "r²SCAN", "program": "dft", "known_error": "On compounds of Ce, Yb and the actinides in our tests, it told rightly whether a magnet has a net moment or is an antiferromagnet in 29 of 41, and gave moments to 30 of 43 that have no magnetic order."}, "notes": ["The moments are spins alone, and a site's is that within a sphere whose radius is about 0.4 of its atom's shortest bond.", "A label such as O1 counts that element's sites, in the structure's order.", "The values with spin–orbit coupling rest on a further run, with no atom moved and the spins started along c. All the others leave it out. A small change in an actinide's spin doesn't show that the coupling matters little.", "A partly filled 5f shell has several states in r²SCAN, and a calculation can end in one that is up to 0.1 eV per atom above the lowest, with another gap and another ranking of the magnetic orders.", "The moments on neptunium are the spins alone, without the orbital moment, which opposes the spin and is usually as large or larger. The real moments on neptunium, and their order, may be quite different, or they may vanish.", "r²SCAN puts the filled 5f levels of neptunium too high and the empty ones too low, so the real gap may be much wider than r²SCAN's, as it was by 1.5 to 2 eV in our tests of three dioxides.", "With spin–orbit coupling a gap in r²SCAN is usually too narrow, so it needn't be nearer the real one than the gap without."], "caution": "Some of these results are doubtful; see the notes after them.", "structure": {"cell": {"a": 6.563, "b": 7.388, "c": 6.251, "beta": 109.74}, "sites": [["K", "2e", 0, 0.1206, 0.25], ["K", "2e", 0, 0.63, 0.25], ["K", "2f", 0.5, 0.3846, 0.25], ["Np", "2f", 0.5, 0.8845, 0.25], ["O", "4g", 0.2933, 0.3099, 0.563], ["O", "4g", 0.317, 0.0873, 0.0139]], "relaxed_in": "r²SCAN", "starting_structure": "a calculated one from the Alexandria database"}, "values": {"magnetic_order": "ferromagnetic", "kind_of_order_is_decided_in_this_method": false, "net_moment_μB_per_formula_unit": 2.0, "magnetisation_T": 0.16, "site_moments_μB": {"Np": 1.78, "O1": -0.06, "O2": -0.05}, "with_spin_orbit": {"sizes_of_spin_moments_μB": {"Np": 1.65}, "net_spin_moment_μB_per_formula_unit": 1.88}, "without_it_on_the_same_k_points": {"sizes_of_spin_moments_μB": {"Np": 1.78}, "net_spin_moment_μB_per_formula_unit": 2.0}, "list_of_orders": [{"order": "spins opposed in none of the Np–Np pairs at 3.56 Å, half at 6.48 Å and all at 6.56 Å", "energy_meV_per_magnetic_atom": 0.0}, {"order": "parallel spins", "energy_meV_per_magnetic_atom": 0}, {"order": "spins opposed in none of the Np–Np pairs at 3.56 Å, half at 6.48 Å and none at 6.56 Å", "energy_meV_per_magnetic_atom": 0.0}, {"order": "spins opposed in none of the Np–Np pairs at 3.56 Å, all at 6.48 Å and all at 6.56 Å", "energy_meV_per_magnetic_atom": 0.1}, {"order": "spins opposed in all of the Np–Np pairs at 3.56 Å, none at 6.48 Å and all at 6.56 Å", "energy_meV_per_magnetic_atom": 14.6}]}, "ground_state": {"method": "r²SCAN", "program": "dft", "energy_above_hull_meV_per_atom": 0}, "notes_on_the_results": {"notes": ["By their coarse meshes of k-points, the list's energies can be several meV off.", "Learned potentials relaxed some other structures of this formula and put them higher, and DFT didn't calculate them, so one may still be lower.", "The magnetic order is undecided, since the lowest states are too close to rank with confidence. One of them has opposed spins and no net moment, and the values are for another.", "This is the lowest state found from 14 collinear starts. The list's distances and energies, per Np, are from rougher runs with fewer k-points, on the structure relaxed from parallel spins. With the full k-points, and relaxed only where that promised a gain, the best other state lies within 0.1 meV per Np of it. The list leaves out further states, from +3.5 up."]}}